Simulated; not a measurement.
{"formula": "Sr2FeTaO6", "space_group": "P2_1/c", "property": "phonon spectrum", "method": {"name": "harmonic phonons by finite displacements in r²SCAN+U", "program": "The DFT code for the forces and phonopy 4.13 for the interpolation, with our own scripts for the force constants and sums", "known_error": "In our tests of r²SCAN on magnetic insulators, mostly with a U, the highest optical frequency at Γ, without any longitudinal shift, was typically 1% from the measured one and at worst 35% (17 crystals), and the entropy, which lacks the spins' part, up to 22% too low (4)."}, "notes": ["The force constants are from frozen waves at 8 distinct wavevectors, on a superlattice that is at least 11 Å across.", "The LO–TO splitting is from Born charges and ε∞ found by perturbation theory with PBEsol+U, on the crystal as relaxed in PBEsol+U, with a U of 3.5 eV on Fe, so the longitudinal modes and the highest frequency are less sure than the rest.", "The sums over the modes are given whether or not the crystal survives to each temperature, and leave out anharmonicity, thermal expansion and the spins' part.", "An instability between the calculated wavevectors could be missed, as could a weak one to a uniform strain.", "The Debye temperature is that of a Debye spectrum with the same mean frequency, and can lie far from the usual one, which rests on the sound waves.", "The dispersion's lines are in the reciprocal axes of the conventional cell, and run from Γ up to the wave that doubles the primitive cell. A point with * is interpolated, which is least sure for the lowest branches, and can make a real mode imaginary. At ζ = 0 the longitudinal modes have their shift for that direction.", "Wavevectors q are in the reciprocal axes of the conventional cell.", "The values leave out spin–orbit coupling.", "The remaining notes are on the crystal's structure and ground state.", "In our tests on oxides, the gap in r²SCAN with a U missed measured ones by 0.5 eV on average, and was about as often too wide as too narrow.", "r²SCAN+U can choose the wrong magnetic order, or give one to a crystal that really has none."], "values": {"has_imaginary_modes": false, "highest_frequency_cm-1": 838, "optical_frequencies_at_gamma_cm-1": [45, 57, 69, 90, 90, 105, 115, 118, 127, 127, 132, 136, 136, 137, 141, 152, 152, 168, 181, 211, 211, 219, 224, 225, 236, 238, 242, 256, 268, 268, 278, 295, 297, 298, 302, 305, 338, 360, 369, 386, 419, 428, 435, 449, 459, 544, 549, 559, 560, 563, 565, 568, 569, 579, 751, 809, 838], "frequencies_at_zone_boundary_cm-1": {"q = (0, 0, 1/2)": [42, 42, 69, 69, 86, 86, 114, 114, 117, 117, 120, 120, 127, 127, 142, 142, 151, 151, 155, 155, 167, 167, 215, 215, 228, 228, 229, 229, 250, 250, 256, 256, 277, 277, 295, 295, 310, 310, 322, 322, 401, 401, 418, 418, 441, 441, 444, 444, 555, 555, 557, 557, 564, 564, 572, 572, 743, 743, 827, 827], "q = (1/2, 0, 0)": [71, 77, 86, 92, 94, 99, 103, 103, 106, 113, 116, 121, 139, 141, 151, 162, 166, 168, 176, 187, 188, 190, 193, 199, 211, 212, 245, 262, 262, 265, 265, 272, 275, 277, 283, 283, 336, 340, 349, 351, 374, 378, 389, 394, 442, 445, 465, 467, 513, 516, 520, 521, 599, 602, 603, 606, 766, 767, 818, 819], "q = (1/2, 0, 1/2)": [75, 75, 84, 84, 104, 104, 106, 106, 110, 110, 125, 125, 137, 137, 146, 146, 155, 155, 176, 176, 181, 181, 205, 205, 223, 223, 247, 247, 254, 254, 268, 268, 284, 284, 305, 305, 323, 323, 338, 338, 384, 384, 391, 391, 452, 452, 459, 459, 514, 514, 555, 555, 567, 567, 602, 602, 762, 762, 817, 817], "q = (0, 1/2, 1/2)": [79, 79, 89, 89, 100, 100, 104, 104, 110, 110, 124, 124, 147, 147, 165, 165, 166, 166, 186, 186, 190, 190, 221, 221, 230, 230, 244, 244, 264, 264, 265, 265, 270, 270, 277, 277, 344, 344, 356, 356, 381, 381, 396, 396, 430, 430, 453, 453, 516, 516, 523, 523, 602, 602, 608, 608, 766, 766, 817, 817], "q = (0, 1/2, 0)": [82, 82, 84, 84, 103, 103, 107, 107, 121, 121, 130, 130, 135, 135, 162, 162, 165, 165, 166, 166, 187, 187, 215, 215, 242, 242, 247, 247, 253, 253, 268, 268, 289, 289, 307, 307, 315, 315, 333, 333, 382, 382, 406, 406, 438, 438, 448, 448, 521, 521, 556, 556, 562, 562, 608, 608, 760, 760, 816, 816], "q = (1/2, 1/2, 1/2)": [86, 86, 86, 86, 91, 91, 105, 105, 108, 108, 122, 122, 130, 130, 134, 134, 134, 134, 182, 182, 219, 219, 222, 222, 237, 237, 247, 247, 258, 258, 275, 275, 287, 287, 302, 302, 344, 344, 355, 355, 372, 372, 376, 376, 451, 451, 458, 458, 546, 546, 555, 555, 557, 557, 568, 568, 753, 753, 807, 807], "q = (1/2, 1/2, 0)": [92, 92, 98, 98, 100, 100, 102, 102, 106, 106, 120, 120, 136, 136, 136, 136, 176, 176, 181, 181, 191, 191, 221, 221, 240, 240, 249, 249, 273, 273, 280, 280, 295, 295, 328, 328, 332, 332, 349, 349, 363, 363, 368, 368, 453, 453, 455, 455, 535, 535, 550, 550, 553, 553, 594, 594, 766, 766, 803, 803]}, "dispersion_cm-1": {"(ζ, 0, 0)": {"ζ = 0": [0, 0, 0, 45, 57, 69, 90, 91, 105, 115, 118, 127, 127, 132, 136, 137, 140, 141, 152, 156, 168, 181, 211, 216, 223, 225, 236, 238, 242, 256, 268, 268, 277, 295, 296, 297, 299, 302, 338, 360, 369, 386, 419, 428, 435, 436, 449, 459, 544, 549, 559, 560, 563, 565, 568, 572, 721, 751, 809, 838], "ζ = 1/4*": [56, 58, 74, 86, 100, 102, 103, 107, 108, 117, 120, 126, 126, 129, 135, 136, 145, 151, 157, 163, 176, 200, 205, 213, 221, 227, 238, 242, 246, 250, 277, 282, 286, 287, 292, 293, 308, 309, 330, 344, 371, 390, 407, 418, 438, 450, 452, 459, 526, 530, 535, 540, 581, 587, 590, 591, 741, 762, 811, 832], "ζ = 1/2": [71, 77, 86, 92, 94, 99, 103, 103, 106, 113, 116, 121, 139, 141, 151, 162, 166, 168, 176, 187, 188, 190, 193, 199, 211, 212, 245, 262, 262, 265, 265, 272, 275, 277, 283, 283, 336, 340, 349, 351, 374, 378, 389, 394, 442, 445, 465, 467, 513, 516, 520, 521, 599, 602, 603, 606, 766, 767, 818, 819]}, "(0, ζ, 0)": {"ζ = 0": [0, 0, 0, 45, 57, 69, 90, 91, 105, 115, 118, 127, 132, 136, 136, 137, 139, 147, 152, 152, 168, 181, 211, 219, 224, 225, 236, 238, 239, 256, 267, 268, 278, 295, 297, 298, 302, 305, 338, 360, 369, 386, 416, 419, 428, 435, 449, 459, 544, 549, 559, 560, 563, 568, 569, 579, 716, 751, 809, 838], "ζ = 1/4*": [46, 52, 76, 92, 92, 96, 97, 107, 116, 118, 124, 125, 131, 132, 134, 143, 144, 151, 157, 162, 176, 193, 213, 220, 224, 238, 241, 254, 260, 262, 267, 270, 281, 286, 288, 299, 309, 310, 328, 357, 371, 377, 415, 425, 426, 432, 448, 457, 531, 538, 547, 557, 561, 565, 596, 597, 732, 760, 806, 834], "ζ = 1/2": [82, 82, 84, 84, 103, 103, 107, 107, 121, 121, 130, 130, 135, 135, 162, 162, 165, 165, 166, 166, 187, 187, 215, 215, 242, 242, 247, 247, 253, 253, 268, 268, 289, 289, 307, 307, 315, 315, 333, 333, 382, 382, 406, 406, 438, 438, 448, 448, 521, 521, 556, 556, 562, 562, 608, 608, 760, 760, 816, 816]}, "(0, 0, ζ)": {"ζ = 0": [0, 0, 0, 45, 57, 69, 90, 91, 105, 115, 118, 127, 128, 132, 136, 137, 141, 148, 152, 152, 168, 181, 211, 218, 224, 225, 236, 238, 242, 256, 268, 268, 278, 295, 296, 297, 300, 304, 338, 360, 369, 386, 419, 425, 428, 435, 449, 459, 544, 549, 559, 560, 563, 565, 568, 579, 718, 751, 809, 838], "ζ = 1/4*": [33, 39, 43, 68, 72, 86, 90, 92, 109, 113, 117, 127, 128, 132, 136, 143, 147, 149, 152, 155, 166, 194, 202, 213, 223, 223, 234, 236, 244, 253, 264, 267, 276, 289, 296, 297, 301, 304, 326, 346, 382, 399, 415, 429, 432, 433, 447, 455, 549, 552, 558, 560, 563, 566, 567, 577, 727, 750, 814, 836], "ζ = 1/2": [42, 42, 69, 69, 86, 86, 114, 114, 117, 117, 120, 120, 127, 127, 142, 142, 151, 151, 155, 155, 167, 167, 215, 215, 228, 228, 229, 229, 250, 250, 256, 256, 277, 277, 295, 295, 310, 310, 322, 322, 401, 401, 418, 418, 441, 441, 444, 444, 555, 555, 557, 557, 564, 564, 572, 572, 743, 743, 827, 827]}}, "density_of_states": {"bin_width_cm-1": 50, "percent_of_modes": [0, 9, 17, 10, 11, 12, 8, 5, 5, 3, 6, 7, 1, 0, 1, 3, 3]}, "mean_frequency_cm-1": 311, "mean_frequency_by_element_cm-1": {"Sr": 128, "Fe": 254, "Ta": 184, "O": 403}, "debye_temperature_of_the_mean_frequency_K": 597, "widest_gap_cm-1": 108, "branch_groups": [{"branches": 48, "range_cm-1": [0, 467], "kinetic_energy_percent": {"O": 50, "Sr": 25, "Fe": 12, "Ta": 12}}, {"branches": 8, "range_cm-1": [513, 608], "kinetic_energy_percent": {"O": 99}}, {"branches": 2, "range_cm-1": [716, 768], "kinetic_energy_percent": {"O": 96}}, {"branches": 2, "range_cm-1": [802, 838], "kinetic_energy_percent": {"O": 99}}], "zero_point_energy_meV_per_atom": 57.9, "vibrational_free_energy_meV_per_atom": {"50 K": 58, "100 K": 56, "200 K": 44, "298 K": 25, "600 K": -73, "1000 K": -259}, "vibrational_entropy_J_per_K_mol_atoms": {"50 K": 1.6, "100 K": 6.2, "200 K": 15.4, "298 K": 22.8, "600 K": 38.2, "1000 K": 50.5}, "isochoric_heat_capacity_J_per_K_mol_atoms": {"50 K": 3.9, "100 K": 9.7, "200 K": 16.8, "298 K": 20.1, "600 K": 23.5, "1000 K": 24.4}, "isochoric_specific_heat_at_298_K_J_per_g_K": 0.397, "mean_on_site_force_constant_N_per_m": {"Sr": 102, "Fe": 238, "Ta": 501, "O": 189}, "rms_displacement_along_one_axis_at_298_K_Å": {"Sr": 0.085, "Fe": 0.062, "Ta": 0.054, "O": 0.091}, "rms_displacement_along_one_axis_at_0_K_Å": {"Sr": 0.041, "Fe": 0.037, "Ta": 0.026, "O": 0.059}, "rms_displacement_by_axis_at_298_K_Å": {"Sr": {"a": 0.082, "b": 0.089, "c": 0.083}, "Fe": {"a": 0.061, "b": 0.061, "c": 0.061}, "Ta": {"a": 0.053, "b": 0.054, "c": 0.053}, "O": {"a": 0.088, "b": 0.094, "c": 0.089}}}, "structure": {"cell": {"a": 5.634, "b": 5.613, "c": 9.724, "beta": 125.41}, "sites": [["Sr", "4e", 0.2473, 0.0087, 0.7497], ["Fe", "2a", 0, 0, 0], ["Ta", "2d", 0.5, 0, 0.5], ["O", "4e", 0.2141, 0.2343, 0.4748], ["O", "4e", 0.2408, 0.7386, 0.4746], ["O", "4e", 0.3012, 0.0034, 0.2525]], "relaxed_in": "r²SCAN+U (U = 2.5 eV on Fe)", "starting_structure": "a calculated one from the Materials Project"}, "ground_state": {"method": "r²SCAN+U", "program": "dft", "energy_above_hull_meV_per_atom": 0, "magnetic_order": "antiferromagnetic"}, "notes_on_the_results": {"notes": ["The optical frequencies at Γ are without the shift of the longitudinal modes, which takes none above the highest.", "The zone's boundary is listed only where a wave doubles the cell. The softest mode there has 45% of its kinetic energy on O, 41% on Sr and 11% on Ta. O moves furthest.", "The forces are those of its calculated antiferromagnetic order at 0 K."]}, "run_times": {"this_property": ["r²SCAN+U single point, 146 runs (spin-polarised): from 32 s (40 atoms, 32 k-points) to 2.3 min (80 atoms, 16 k-points) on 16 vCPUs, summing to 3.4 h.", "PBEsol+U single point (40 atoms, 16 k-points, spin-polarised): 35 s on 4 vCPUs (AMD EPYC).", "PBEsol+U single point (40 atoms, 80 k-points, spin-polarised): 20 s on 16 vCPUs (AMD EPYC).", "PBEsol+U relaxation (40 atoms, 16 k-points, spin-polarised, 7 steps): 27 s on 16 vCPUs (AMD EPYC).", "PBEsol+U single point with band energies, 2 runs (40 atoms, 80 k-points, spin-polarised): 47 s (bands at 30 k-points) and 67 s (bands at 73 k-points) on 16 vCPUs (AMD EPYC).", "PBEsol+U DFPT permittivity and Born charges with their ground state (40 atoms, 32 k-points, 128-point k-mesh for the field's response in a reduced basis, spin-polarised): 15 min on 16 vCPUs (AMD EPYC).", "phonopy, phonon spectrum and thermal properties from given force constants (20 atoms): 6 s on 4 vCPUs (AMD EPYC).", "phonopy, phonon density of states from given force constants (20 atoms): 3 s on 4 vCPUs (AMD EPYC).", "phonopy, phonon dispersion from given force constants (20 atoms): 2 s on 4 vCPUs (AMD EPYC).", "Together these used 59 vCPU-hours."]}}